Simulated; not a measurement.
{"formula": "Cr2Pd3Pt3", "space_group": "Pmmm", "property": "plasma frequency and Fermi velocity", "method": {"name": "r²SCAN", "program": "The DFT code and BoltzTraP2 26.3.1", "known_error": "In our tests on 28 metals, its plasma frequencies missed the measured ones by 13% in the median and were mostly too high, most of all in the magnets Fe and FeSn, at 1.7 and 2.6 times the measured."}, "notes": ["BoltzTraP2 interpolated the bands from 15004 irreducible k-points. The sums over the Fermi surface are at 300 K, without spin–orbit coupling. The plasma frequency is Drude's, unscreened. All electrons are taken to have one mean free path λ, which isn't calculated. Correlations that make electrons heavier are left out.", "These are the figures of the magnetic order that is given, and can change much with that order.", "The remaining notes are on the crystal's structure and ground state.", "r²SCAN puts the magnetic metals Cr, Fe and Co too low in energy beside many of their compounds, so one that has been made can seem unstable, most of all where that element is among its competing phases.", "r²SCAN can give a metal moments that are too large, or that the real one lacks, and can choose the wrong order."], "values": {"plasma_frequency_eV": 4.75, "rms_fermi_velocity_1e5_m_per_s": 3.18, "resistivity_times_mean_free_path_1e-16_ohm_m2": 7.75, "lowest_plasma_frequency_eV": 4.52, "highest_plasma_frequency_eV": 4.9, "resistivity_times_mean_free_path_along_best_axis_1e-16_ohm_m2": 7.27, "resistivity_times_mean_free_path_along_worst_axis_1e-16_ohm_m2": 8.47}, "structure": {"cell": {"a": 3.901, "b": 3.89, "c": 7.808}, "sites": [["Cr", "2q", 0, 0, 0.2508], ["Pd", "1e", 0, 0.5, 0], ["Pd", "2t", 0.5, 0.5, 0.2486], ["Pt", "1b", 0.5, 0, 0], ["Pt", "1d", 0.5, 0, 0.5], ["Pt", "1g", 0, 0.5, 0.5]], "relaxed_in": "r²SCAN", "starting_structure": "a calculated one from the Alexandria database"}, "ground_state": {"method": "r²SCAN", "program": "dft", "energy_above_hull_meV_per_atom": 25, "magnetic_order": "antiferromagnetic"}, "notes_on_the_results": {"notes": ["The plasma frequency is 4.90 eV along b, 4.81 along a and 4.52 along c, with a root mean square of 4.75. On their own k-mesh, these sums have 1.26 states per eV and atom at the Fermi level.", "The resistivity times λ is 7.27 × 10⁻¹⁶ Ω m² along b, 7.60 along a and 8.47 along c, with a harmonic mean of 7.75.", "The remaining notes are on the crystal's structure and ground state.", "The crystal lies 25 meV per atom above another structure of this formula, one from our own calculations in space group P4/mmm."]}, "run_times": {"this_property": ["r²SCAN single point with band energies, 105 runs (16 atoms, 392 k-points, spin-polarised): from 35 s (bands at 62 k-points) to 1.9 min (bands at 295 k-points) on 16 vCPUs (AMD EPYC), summing to 2.1 h.", "BoltzTraP2, band interpolation and Boltzmann transport, 5 runs (16 atoms, 36 bands): from 10 s (62 irreducible k-points) to 72 s (2,618 irreducible k-points) on 4 vCPUs (AMD EPYC), summing to 2.1 min.", "BoltzTraP2, band interpolation and Boltzmann transport, 2 runs (16 atoms, 36 bands): 3.6 min (7,212 irreducible k-points) and 14 min (15,004 irreducible k-points) on 32 vCPUs (AMD EPYC).", "Together these used 42 vCPU-hours."]}}